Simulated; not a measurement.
{"formula": "Na3PrHo2Se6", "space_group": "C2/m", "property": "relaxed structure and formation energy", "method": {"name": "r²SCAN+rVV10", "program": "our DFT code"}, "notes": ["A learned potential took the relaxation's first steps, and DFT finished it. No distortion of lower symmetry was looked for, except any that an order of spins or orbitals brings, so the crystal may be unstable against one.", "The hull is built from a list of measured and predicted phases of these elements, in the same method. Most of those were relaxed by a learned potential and then loosely by DFT, which in a few left the potential's cell as it was.", "A label such as Na1 counts that element's sites, in the structure's order.", "The formation energy is relative to bcc Na, double hcp Pr, hcp Ho (taken without spin, though weak 5d moments would lower that metal by about 20 meV per atom in r²SCAN with 4f frozen) and trigonal Se.", "Our list of phases has no other structure of this formula, so none was compared.", "Pr and Ho are calculated as trivalent, with their 4f electrons held in the core, so those moments and levels are left out. Their PAW files are pslibrary's, regenerated with an added f projector that was set by agreement with VASP.", "Holding 4f in the core leaves false steps in formation energy from one lanthanide to the next. The energy above the hull mostly cancels these steps. A frozen 4f shell overstates the lanthanides' contraction. In our r²SCAN tests against measured cells, insulators' volumes were typically 2% too large with Pr or Nd and 1 to 2% too small with Dy to Tm, against 0.5% too large with Y, La or Lu.", "The gap in r²SCAN+rVV10 is usually too narrow, but the 4f levels that are left out, above all Pr's and Tb's, can really lie inside a wide gap, and make the real one narrower still."], "structure": {"cell": {"a": 7.189, "b": 12.456, "c": 7.279, "beta": 109.27}, "sites": [["Na", "2a", 0, 0, 0], ["Na", "4g", 0, 0.3355, 0], ["Pr", "2d", 0, 0.5, 0.5], ["Ho", "4h", 0, 0.167, 0.5], ["Se", "4i", 0.2336, 0, 0.7353], ["Se", "8j", 0.2509, 0.3276, 0.7347]], "relaxed_in": "r²SCAN+rVV10", "before_relaxation": {"source": "a calculated one from the Alexandria database", "space_group": "C2/m", "cell": {"a": 7.26, "b": 12.578, "c": 7.421, "beta": 109.08}, "sites": [["Na", "2a", 0, 0, 0], ["Na", "4g", 0, 0.3349, 0], ["Pr", "2d", 0, 0.5, 0.5], ["Ho", "4h", 0, 0.167, 0.5], ["Se", "4i", 0.2332, 0, 0.7318], ["Se", "8j", 0.2493, 0.328, 0.7311]]}}, "values": {"formation_energy_eV_per_atom": -1.973, "energy_above_hull_meV_per_atom": 6, "band_gap_eV": 2.14, "gap_is_direct": false, "least_direct_gap_eV": 2.56, "density_g_per_cm3": 5.47, "volume_Å3_per_atom": 25.63, "magnetic_order_without_4f_moments": "none", "dimensions_of_bonding": 3, "is_polar": false, "nearest_neighbours_Å": {"Ho–Se": 2.85, "Na–Se": 2.94, "Pr–Se": 2.96}, "neighbours": {"Na1": "6 Se (2 at 2.94 and 4 at 3.04 Å) [NaSe₆ octahedron, angles 86 to 94°]", "Na2": "6 Se (2 at 2.96, 2 at 3.02 and 2 at 3.05 Å) [NaSe₆ octahedron, angles 86 to 95°]", "Pr": "6 Se at 2.96 Å [PrSe₆ octahedron, angles 87 to 93°]", "Ho": "6 Se (2 at 2.85 and 4 at 2.86 Å) [HoSe₆ octahedron]", "Se1": "2 Ho at 2.86 Å, 3 Na (1 at 2.94 and 2 at 3.02 Å) and 1 Pr at 2.96 Å", "Se2": "2 Ho at 2.85 and 2.86 Å, 1 Pr at 2.96 Å and 3 Na (1 at 2.96, 1 at 3.04 and 1 at 3.05 Å)"}, "lowest_mixture_of_other_formulas": [{"formula": "NaHoSe2", "space_group": "R-3m", "share_of_atoms": 0.667, "formation_energy_eV_per_atom": -1.994, "structure_is_from": "the Materials Project"}, {"formula": "NaPrSe2", "space_group": "R-3m", "share_of_atoms": 0.333, "formation_energy_eV_per_atom": -1.947, "structure_is_from": "the Materials Project"}], "energy_above_that_mixture_meV_per_atom": 6}, "notes_on_the_results": {"notes": ["Through its 6 Se, each Na shares edges with 6 Na, 2 Pr and 4 Ho, and corners with 2 Pr and 4 Ho. Through its 6 Se, Pr shares edges with 6 Na and 6 Ho, and corners with 6 Na. Through its 6 Se, Ho shares edges with 6 Na, 3 Pr and 3 Ho, and corners with 6 Na.", "No moments survive from a start with parallel spins.", "The band gap is indirect, from Γ to the zone-boundary point k = (0.5, 0.5, −0.5). The least direct gap lies at the zone-boundary point k = (0.5, 0.5, −0.5). Here k is in the reciprocal axes of the conventional cell."], "on_the_method": {"known_error": "On compounds with a large volume per atom in our tests, it missed measured formation enthalpies by 0.06 eV per atom and volumes by 1.7% on average. Its competing phases and elements may have used any of our builds. Put on one zero, their energies agreed within 0.13 meV per atom in nine of ten, but about one magnetic run in fifty ended in another state."}}, "run_times": {"relaxation_and_ground_state": ["The learned potential PET-OMat, first guess at the structure, which DFT may not use (12 atoms): 11 s on 4 vCPUs (AMD EPYC).", "Our DFT code, r²SCAN+rVV10 single point (12 atoms, 40 k-points, spin-polarised): 9 s on 4 vCPUs (AMD EPYC).", "Our DFT code, r²SCAN+rVV10 single point (12 atoms, 135 k-points): 6 s on 16 vCPUs (Intel Xeon).", "Our DFT code, r²SCAN+rVV10 relaxation (12 atoms, 40 k-points, 5 steps): 9 s on 16 vCPUs (Intel Xeon).", "Our DFT code, r²SCAN+rVV10 single point with band energies, 2 runs (12 atoms, 36 k-points): 11 s (bands at 34 k-points) and 12 s (bands at 79 k-points) on 16 vCPUs (Intel Xeon).", "Our DFT code, r²SCAN+rVV10 single point with band energies (12 atoms, 36 k-points, bands at 8 k-points): 6 s on 4 vCPUs (AMD EPYC).", "Together these used 12 vCPU-minutes."]}}